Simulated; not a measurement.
{"material": "amorphous Mg₀.₅Si₀.₅O₁.₂₉N₀.₁₄ on 4H-SiC", "family": "amorphous insulators on GaN and silicon carbide", "design": {"channel": "4H-SiC", "host": "Si", "guest": "Mg", "share": 0.5, "nitrogen": 0.1}, "what": "one periodic stack of amorphous Mg₀.₅Si₀.₅O₁.₂₉N₀.₁₄ and 4H-SiC(0001), with two interfaces", "formula": "Mg24C120H24N8O72Si144", "method": "Quenched from the melt with the learned potential PET-MAD, and partly relaxed in r²SCAN with the channel's inner planes held. The barriers use this stack's line-up, HSE06 edges for the channel, and dielectric-dependent PBE0 edges for the vibrating glass. The channel is two mirrored halves, whose backs are capped with hydrogen and face each other across a gap.", "check_against_measurements": {"summary": "Barriers for holes were compared with 18 photoemission values from three groups, mostly of simple oxides on GaN. A change of insulator within one group's values was 0.63 eV off, against 1.03 eV for predicting no change, but among the metal oxides alone it was hardly better than predicting no change. Barriers for electrons failed the same check (1.6 eV off, no better than no change), and oxynitrides, the interface's own dipole and the other properties are unchecked.", "properties": {"barrier for holes": {"bar": "missed, with an error in a change of 0.63 eV, where 0.5 was allowed and predicting no change gives 1.03", "least_change_taken_as_resolved": "0.65 eV"}}, "failed": {"barrier for electrons": "an error in a change of 1.63 eV, against a bar of 0.50 and 1.60 for predicting no change"}}, "known_limit": "Against 12 measured cases on GaN and SiC, ten of this method's conduction edges were within about 0.8 eV, as often high as low. MgO's was about 3 eV too low, and that of an oxide of Al and Ti 1.5 eV too high. So a change in the barrier for electrons between insulators was no better than predicting none.", "caveats": ["By our own rule, a cell is partly crystallised if its cations' strongest Bragg peak is over half a perfect crystal's. Glassy ones have 0.15 to 0.4 of it, and some lie between.", "The hybrid's gaps of these glasses can miss those of real films by about 2 eV either way. Silica's is 9.9 eV against a measured 8.9 (Afanas'ev and Stesmans, 2000), and MgO's barriers on GaN are 2.3 eV for holes and 0.1 for electrons, against a measured 1.2 and 2.8 (Supardan and colleagues, 2019)."], "why_null": "On GaN, this method put the conduction edge about 3 eV too low for MgO, and 1.5 eV too high for an oxide of Al and Ti, so it gives no barrier for electrons for insulators like those.", "against_photoemission": "This very pair wasn't compared. In the check's SiO₂ on 4H-SiC, the insulator's conduction edge over the channel's valence edge is 0.13 eV above one group's measured value, and the barrier for holes is 0.88 eV above one group's measured value. Nitrogen moves the valence edge, and this design may miss by another amount.", "quench_ps": 13.8, "partly_crystallised": false, "strongest_bragg_peak_of_the_cations": 0.261, "barriers_ev": {"electrons": null, "holes": 1.844}, "r2scan_gap_at_one_k_point_ev": 1.939, "largest_force_left_ev_angstrom": 0.113, "structure_from_learned_potential": {"lattice_angstrom": [[9.228, 5.328, 0.0], [-9.228, 5.328, 0.0], [0.0, 0.0, 45.651]], "sites_fractional": [["Si", 0.0031, 0.5117, 0.5999], ["Si", 0.1695, 0.8471, 0.6033], ["Si", 0.9934, 0.9987, 0.6003], ["Si", 0.1695, 0.3385, 0.601], ["Si", 0.3314, 0.6681, 0.599], ["Si", 0.341, 0.1701, 0.6008], ["Si", 0.4985, 0.5025, 0.6002], ["Si", 0.6629, 0.833, 0.5977], ["Si", 0.4996, 0.0028, 0.5981], ["Si", 0.676, 0.3341, 0.602], ["Si", 0.8335, 0.674, 0.5999], ["Si", 0.8273, 0.16, 0.5989], ["C", 0.1685, 0.6761, 0.5872], ["C", 0.3338, 0.0032, 0.5859], ["C", 0.1666, 0.168, 0.5891], ["C", 0.332, 0.5006, 0.5855], ["C", 0.4975, 0.8342, 0.5859], ["C", 0.5065, 0.3379, 0.5882], ["C", 0.6647, 0.6663, 0.5858], ["C", 0.8318, 0.9994, 0.5846], ["C", 0.6672, 0.1683, 0.5849], ["C", 0.8335, 0.5053, 0.5872], ["C", 0.0005, 0.8372, 0.5865], ["C", 0.9989, 0.3356, 0.5889], ["Si", 0.1668, 0.6691, 0.5455], ["Si", 0.3328, 0.0001, 0.545], ["Si", 0.1666, 0.1667, 0.5459], ["Si", 0.3329, 0.4997, 0.5447], ["Si", 0.4993, 0.8333, 0.5446], ["Si", 0.5017, 0.3341, 0.5459], ["Si", 0.6663, 0.666, 0.5447], ["Si", 0.8331, 0.9997, 0.5442], ["Si", 0.6666, 0.1672, 0.5445], ["Si", 0.8328, 0.5008, 0.5454], ["Si", 0.0004, 0.834, 0.5453], ["Si", 1.0, 0.3339, 0.5457], ["C", 0.1667, 0.5, 0.5315], ["C", 0.3333, 0.8333, 0.5315], ["C", 0.1667, 1.0, 0.5315], ["C", 0.3333, 0.3333, 0.5315], ["C", 0.5, 0.6667, 0.5315], ["C", 0.5, 0.1667, 0.5315], ["C", 0.6667, 0.5, 0.5315], ["C", 0.8333, 0.8333, 0.5315], ["C", 0.6667, 1.0, 0.5315], ["C", 0.8333, 0.3333, 0.5315], ["C", 0.0, 0.6667, 0.5315], ["C", 0.0, 0.1667, 0.5315], ["Si", 0.1667, 0.5, 0.49], ["Si", 0.3333, 0.8333, 0.49], ["Si", 0.1667, 1.0, 0.49], ["Si", 0.3333, 0.3333, 0.49], ["Si", 0.5, 0.6667, 0.49], ["Si", 0.5, 0.1667, 0.49], ["Si", 0.6667, 0.5, 0.49], ["Si", 0.8333, 0.8333, 0.49], ["Si", 0.6667, 1.0, 0.49], ["Si", 0.8333, 0.3333, 0.49], ["Si", 0.0, 0.6667, 0.49], ["Si", 0.0, 0.1667, 0.49], ["C", 0.1667, 0.6667, 0.4762], ["C", 0.3333, 0.0, 0.4762], ["C", 0.1667, 0.1667, 0.4762], ["C", 0.3333, 0.5, 0.4762], ["C", 0.5, 0.8333, 0.4762], ["C", 0.5, 0.3333, 0.4762], ["C", 0.6667, 0.6667, 0.4762], ["C", 0.8333, 0.0, 0.4762], ["C", 0.6667, 0.1667, 0.4762], ["C", 0.8333, 0.5, 0.4762], ["C", 0.0, 0.8333, 0.4762], ["C", 0.0, 0.3333, 0.4762], ["Si", 0.1667, 0.6667, 0.4348], ["Si", 0.3333, 0.0, 0.4348], ["Si", 0.1667, 0.1667, 0.4348], ["Si", 0.3333, 0.5, 0.4348], ["Si", 0.5, 0.8333, 0.4348], ["Si", 0.5, 0.3333, 0.4348], ["Si", 0.6667, 0.6667, 0.4348], ["Si", 0.8333, 0.0, 0.4348], ["Si", 0.6667, 0.1667, 0.4348], ["Si", 0.8333, 0.5, 0.4348], ["Si", 0.0, 0.8333, 0.4348], ["Si", 0.0, 0.3333, 0.4348], ["C", 1.0, 0.5, 0.4212], ["C", 0.1667, 0.8333, 0.4212], ["C", 0.0, 0.0, 0.4212], ["C", 0.1667, 0.3333, 0.4212], ["C", 0.3333, 0.6667, 0.4212], ["C", 0.3333, 0.1667, 0.4212], ["C", 0.5, 0.5, 0.4212], ["C", 0.6667, 0.8333, 0.4212], ["C", 0.5, 1.0, 0.4212], ["C", 0.6667, 0.3333, 0.4212], ["C", 0.8333, 0.6667, 0.4212], ["C", 0.8333, 0.1667, 0.4212], ["Si", 1.0, 0.5, 0.3797], ["Si", 0.1667, 0.8333, 0.3797], ["Si", 0.0, 0.0, 0.3797], ["Si", 0.1667, 0.3333, 0.3797], ["Si", 0.3333, 0.6667, 0.3797], ["Si", 0.3333, 0.1667, 0.3797], ["Si", 0.5, 0.5, 0.3797], ["Si", 0.6667, 0.8333, 0.3797], ["Si", 0.5, 1.0, 0.3797], ["Si", 0.6667, 0.3333, 0.3797], ["Si", 0.8333, 0.6667, 0.3797], ["Si", 0.8333, 0.1667, 0.3797], ["C", 0.1667, 0.6667, 0.3659], ["C", 0.3333, 0.0, 0.3659], ["C", 0.1667, 0.1667, 0.3659], ["C", 0.3333, 0.5, 0.3659], ["C", 0.5, 0.8333, 0.3659], ["C", 0.5, 0.3333, 0.3659], ["C", 0.6667, 0.6667, 0.3659], ["C", 0.8333, 0.0, 0.3659], ["C", 0.6667, 0.1667, 0.3659], ["C", 0.8333, 0.5, 0.3659], ["C", 0.0, 0.8333, 0.3659], ["C", 0.0, 0.3333, 0.3659], ["H", 0.1667, 0.6667, 0.3424], ["H", 0.3333, 0.0, 0.3424], ["H", 0.1667, 0.1667, 0.3424], ["H", 0.3333, 0.5, 0.3424], ["H", 0.5, 0.8333, 0.3424], ["H", 0.5, 0.3333, 0.3424], ["H", 0.6667, 0.6667, 0.3424], ["H", 0.8333, 0.0, 0.3424], ["H", 0.6667, 0.1667, 0.3424], ["H", 0.8333, 0.5, 0.3424], ["H", 0.0, 0.8333, 0.3424], ["H", 0.0, 0.3333, 0.3424], ["Si", 0.0015, 0.5024, 0.0019], ["Si", 0.169, 0.8378, 0.0004], ["Si", 0.9963, 0.9976, 0.9992], ["Si", 0.1682, 0.3393, 0.0004], ["Si", 0.3381, 0.6788, 0.9988], ["Si", 0.3263, 0.1661, 0.9985], ["Si", 0.4989, 0.5007, 0.9987], ["Si", 0.6636, 0.8408, 1.0], ["Si", 0.4996, 0.0114, 0.0005], ["Si", 0.6712, 0.3364, 0.0019], ["Si", 0.8347, 0.6724, 0.9981], ["Si", 0.8414, 0.172, 0.0019], ["C", 0.1677, 0.6696, 0.0136], ["C", 0.3319, 0.005, 0.0143], ["C", 0.1627, 0.169, 0.0128], ["C", 0.3349, 0.5065, 0.0124], ["C", 0.4986, 0.8422, 0.0141], ["C", 0.499, 0.3325, 0.0129], ["C", 0.6658, 0.67, 0.0124], ["C", 0.8352, 0.0031, 0.0142], ["C", 0.6721, 0.1704, 0.0142], ["C", 0.8352, 0.5057, 0.0136], ["C", 0.0002, 0.8354, 0.0136], ["C", 0.0036, 0.3384, 0.0152], ["Si", 0.1673, 0.6673, 0.0552], ["Si", 0.333, 0.0009, 0.0553], ["Si", 0.1658, 0.1667, 0.0548], ["Si", 0.3339, 0.5016, 0.0547], ["Si", 0.4994, 0.8347, 0.0552], ["Si", 0.4994, 0.3329, 0.0548], ["Si", 0.6666, 0.6671, 0.0543], ["Si", 0.8339, 0.0003, 0.0554], ["Si", 0.6673, 0.1666, 0.0557], ["Si", 0.8336, 0.5017, 0.0553], ["Si", 0.9996, 0.8337, 0.055], ["Si", 0.0009, 0.3341, 0.0561], ["C", 0.1667, 0.5, 0.0688], ["C", 0.3333, 0.8333, 0.0688], ["C", 0.1667, 1.0, 0.0688], ["C", 0.3333, 0.3333, 0.0688], ["C", 0.5, 0.6667, 0.0688], ["C", 0.5, 0.1667, 0.0688], ["C", 0.6667, 0.5, 0.0688], ["C", 0.8333, 0.8333, 0.0688], ["C", 0.6667, 1.0, 0.0688], ["C", 0.8333, 0.3333, 0.0688], ["C", 0.0, 0.6667, 0.0688], ["C", 0.0, 0.1667, 0.0688], ["Si", 0.1667, 0.5, 0.1103], ["Si", 0.3333, 0.8333, 0.1103], ["Si", 0.1667, 1.0, 0.1103], ["Si", 0.3333, 0.3333, 0.1103], ["Si", 0.5, 0.6667, 0.1103], ["Si", 0.5, 0.1667, 0.1103], ["Si", 0.6667, 0.5, 0.1103], ["Si", 0.8333, 0.8333, 0.1103], ["Si", 0.6667, 1.0, 0.1103], ["Si", 0.8333, 0.3333, 0.1103], ["Si", 0.0, 0.6667, 0.1103], ["Si", 0.0, 0.1667, 0.1103], ["C", 0.1667, 0.6667, 0.1241], ["C", 0.3333, 0.0, 0.1241], ["C", 0.1667, 0.1667, 0.1241], ["C", 0.3333, 0.5, 0.1241], ["C", 0.5, 0.8333, 0.1241], ["C", 0.5, 0.3333, 0.1241], ["C", 0.6667, 0.6667, 0.1241], ["C", 0.8333, 0.0, 0.1241], ["C", 0.6667, 0.1667, 0.1241], ["C", 0.8333, 0.5, 0.1241], ["C", 0.0, 0.8333, 0.1241], ["C", 0.0, 0.3333, 0.1241], ["Si", 0.1667, 0.6667, 0.1655], ["Si", 0.3333, 0.0, 0.1655], ["Si", 0.1667, 0.1667, 0.1655], ["Si", 0.3333, 0.5, 0.1655], ["Si", 0.5, 0.8333, 0.1655], ["Si", 0.5, 0.3333, 0.1655], ["Si", 0.6667, 0.6667, 0.1655], ["Si", 0.8333, 0.0, 0.1655], ["Si", 0.6667, 0.1667, 0.1655], ["Si", 0.8333, 0.5, 0.1655], ["Si", 0.0, 0.8333, 0.1655], ["Si", 0.0, 0.3333, 0.1655], ["C", 1.0, 0.5, 0.1791], ["C", 0.1667, 0.8333, 0.1791], ["C", 0.0, 0.0, 0.1791], ["C", 0.1667, 0.3333, 0.1791], ["C", 0.3333, 0.6667, 0.1791], ["C", 0.3333, 0.1667, 0.1791], ["C", 0.5, 0.5, 0.1791], ["C", 0.6667, 0.8333, 0.1791], ["C", 0.5, 1.0, 0.1791], ["C", 0.6667, 0.3333, 0.1791], ["C", 0.8333, 0.6667, 0.1791], ["C", 0.8333, 0.1667, 0.1791], ["Si", 1.0, 0.5, 0.2206], ["Si", 0.1667, 0.8333, 0.2206], ["Si", 0.0, 0.0, 0.2206], ["Si", 0.1667, 0.3333, 0.2206], ["Si", 0.3333, 0.6667, 0.2206], ["Si", 0.3333, 0.1667, 0.2206], ["Si", 0.5, 0.5, 0.2206], ["Si", 0.6667, 0.8333, 0.2206], ["Si", 0.5, 1.0, 0.2206], ["Si", 0.6667, 0.3333, 0.2206], ["Si", 0.8333, 0.6667, 0.2206], ["Si", 0.8333, 0.1667, 0.2206], ["C", 0.1667, 0.6667, 0.2344], ["C", 0.3333, 0.0, 0.2344], ["C", 0.1667, 0.1667, 0.2344], ["C", 0.3333, 0.5, 0.2344], ["C", 0.5, 0.8333, 0.2344], ["C", 0.5, 0.3333, 0.2344], ["C", 0.6667, 0.6667, 0.2344], ["C", 0.8333, 0.0, 0.2344], ["C", 0.6667, 0.1667, 0.2344], ["C", 0.8333, 0.5, 0.2344], ["C", 0.0, 0.8333, 0.2344], ["C", 0.0, 0.3333, 0.2344], ["H", 0.1667, 0.6667, 0.2579], ["H", 0.3333, 0.0, 0.2579], ["H", 0.1667, 0.1667, 0.2579], ["H", 0.3333, 0.5, 0.2579], ["H", 0.5, 0.8333, 0.2579], ["H", 0.5, 0.3333, 0.2579], ["H", 0.6667, 0.6667, 0.2579], ["H", 0.8333, 0.0, 0.2579], ["H", 0.6667, 0.1667, 0.2579], ["H", 0.8333, 0.5, 0.2579], ["H", 0.0, 0.8333, 0.2579], ["H", 0.0, 0.3333, 0.2579], ["O", 0.3651, 0.9456, 0.8012], ["O", 0.5177, 0.0467, 0.8604], ["O", 0.4082, 0.8953, 0.914], ["Si", 0.3535, 0.733, 0.9281], ["O", 0.8652, 0.3189, 0.7323], ["O", 0.133, 0.0351, 0.7898], ["O", 0.4481, 0.8227, 0.6949], ["O", 0.9527, 0.9842, 0.6361], ["O", 0.4501, 0.4097, 0.845], ["Si", 0.6145, 0.6976, 0.9039], ["N", 0.6565, 0.7657, 0.869], ["O", 0.1564, 0.3446, 0.963], ["Mg", 0.3338, 0.3258, 0.938], ["Si", 0.2596, 0.0374, 0.659], ["Si", 0.9055, 0.832, 0.9402], ["O", 0.666, 0.8225, 0.6333], ["O", 0.3274, 0.6478, 0.6347], ["N", 0.8432, 0.6726, 0.9599], ["Mg", 0.4359, 0.8716, 0.7661], ["Si", 0.814, 0.9202, 0.8818], ["O", 0.0645, 0.9608, 0.7286], ["Mg", 0.5934, 0.4806, 0.8124], ["O", 0.6922, 0.3655, 0.8213], ["O", 0.6463, 0.3638, 0.7302], ["O", 0.2902, 0.0304, 0.8922], ["O", 0.3569, 0.0227, 0.6861], ["O", 0.4039, 0.1828, 0.7886], ["Mg", 0.027, 0.7111, 0.6654], ["Si", 0.6848, 0.8336, 0.7945], ["Si", 0.5409, 0.4268, 0.7366], ["O", 0.2981, 0.4279, 0.7856], ["O", 0.8752, 0.1947, 0.9653], ["O", 0.5304, 0.8199, 0.7991], ["O", 0.1901, 0.3597, 0.6381], ["Si", 0.2608, 0.5427, 0.7716], ["Mg", 0.0439, 0.6708, 0.9419], ["N", 0.2378, 0.7942, 0.8615], ["Mg", 0.9687, 0.9954, 0.7623], ["O", 0.3526, 0.5446, 0.6847], ["O", 0.897, 0.6849, 0.743], ["Mg", 0.7049, 0.1648, 0.8818], ["O", 0.0008, 0.3477, 0.9148], ["O", 0.0289, 0.8323, 0.9184], ["Si", 0.7352, 0.6764, 0.7491], ["O", 0.9394, 0.3229, 0.6712], ["Mg", 0.0994, 0.8729, 0.8753], ["Si", 0.6652, 0.1388, 0.6493], ["O", 0.9465, 0.259, 0.8186], ["Si", 0.8762, 0.4171, 0.6583], ["O", 0.3515, 0.7065, 0.9635], ["Mg", 0.1068, 0.5162, 0.8856], ["O", 0.8358, 0.7029, 0.6363], ["O", 0.622, 0.5246, 0.7687], ["Si", 0.0013, 0.296, 0.7364], ["Mg", 0.6573, 0.4881, 0.9439], ["O", 0.8339, 0.0781, 0.8763], ["Si", 0.7755, 0.7399, 0.8479], ["O", 0.2988, 0.1559, 0.9631], ["Mg", 0.0913, 0.4579, 0.8268], ["Si", 0.0106, 0.3457, 0.9489], ["N", 0.7837, 0.8558, 0.9175], ["Mg", 0.2719, 0.6491, 0.7112], ["O", 0.4885, 0.4803, 0.9634], ["O", 0.9476, 0.1759, 0.7647], ["O", 0.367, 0.6772, 0.75], ["Mg", 0.9743, 0.1088, 0.8421], ["O", 0.0015, 0.539, 0.6354], ["O", 0.2258, 0.4733, 0.8586], ["Si", 0.793, 0.4443, 0.8503], ["Mg", 0.5436, 0.1458, 0.8162], ["O", 0.6895, 0.3353, 0.9655], ["Mg", 0.854, 0.4912, 0.7213], ["O", 0.7756, 0.8264, 0.6832], ["O", 0.1807, 0.2211, 0.8422], ["O", 0.4759, 0.5078, 0.6362], ["O", 0.3762, 0.324, 0.7315], ["O", 0.5157, 0.016, 0.6337], ["Mg", 0.2071, 0.1645, 0.7143], ["O", 0.2074, 0.8768, 0.7588], ["O", 0.6212, 0.5522, 0.9072], ["Si", 0.5922, 0.1935, 0.943], ["O", 0.7969, 0.1205, 0.6342], ["Mg", 0.5666, 0.72, 0.6942], ["N", 0.9293, 0.8979, 0.8581], ["O", 0.6831, 0.1429, 0.9235], ["O", 0.8668, 0.5286, 0.6806], ["O", 0.6603, 0.8643, 0.9659], ["O", 0.1313, 0.4581, 0.7456], ["Si", 0.3367, 0.5143, 0.6504], ["Mg", 0.3347, 0.7765, 0.8252], ["Si", 0.2923, 0.3646, 0.8613], ["O", 0.1687, 0.1051, 0.6742], ["O", 0.8148, 0.997, 0.8069], ["O", 0.3628, 0.168, 0.6358], ["O", 0.4641, 0.6826, 0.9152], ["Mg", 0.2639, 0.9939, 0.9351], ["O", 0.701, 0.3469, 0.8777], ["Mg", 0.5205, 0.3562, 0.8862], ["O", 0.7917, 0.5991, 0.8511], ["Si", 0.8425, 0.1555, 0.7937], ["Si", 0.367, 0.939, 0.8794], ["O", 0.7073, 0.7146, 0.8145], ["Si", 0.8089, 0.8352, 0.6496], ["Si", 0.4789, 0.9857, 0.6992], ["O", 0.6229, 0.5962, 0.7206], ["O", 0.5147, 0.2674, 0.9256], ["O", 0.2069, 0.6075, 0.7983], ["Mg", 0.6635, 0.2043, 0.7454], ["O", 0.1773, 0.8384, 0.9652], ["N", 0.7546, 0.8305, 0.7613], ["Si", 0.0774, 0.8186, 0.7338], ["O", 0.977, 0.975, 0.9628], ["O", 0.6929, 0.1475, 0.7856], ["Mg", 0.7532, 0.018, 0.9394], ["O", 0.4986, 0.0542, 0.9653], ["Si", 0.272, 0.0106, 0.7848], ["Mg", 0.2675, 0.2508, 0.8027], ["O", 0.5024, 0.0195, 0.7343], ["O", 0.3215, 0.3374, 0.8952], ["O", 0.9583, 0.4794, 0.8532], ["N", 0.1703, 0.8767, 0.6401], ["O", 0.0558, 0.2228, 0.7128], ["O", 0.6361, 0.1028, 0.6838], ["N", 0.7131, 0.3144, 0.6388], ["Mg", 0.0321, 0.2008, 0.6688], ["O", 0.1124, 0.7295, 0.7093], ["O", 0.1848, 0.6387, 0.9194], ["O", 0.0027, 0.484, 0.9652]]}, "structure_after_r2scan": {"lattice_angstrom": [[9.228, 5.328, 0.0], [-9.228, 5.328, 0.0], [0.0, 0.0, 45.651]], "sites_fractional": [["Si", 0.0031, 0.5062, 0.5999], ["Si", 0.1697, 0.8418, 0.6032], ["Si", 0.9935, 0.9949, 0.6005], ["Si", 0.1689, 0.3337, 0.6008], ["Si", 0.3314, 0.6637, 0.5994], ["Si", 0.3406, 0.1655, 0.6012], ["Si", 0.4989, 0.4988, 0.6], ["Si", 0.6637, 0.8296, 0.5982], ["Si", 0.4998, 0.9988, 0.5984], ["Si", 0.6753, 0.3293, 0.6023], ["Si", 0.8337, 0.6699, 0.5999], ["Si", 0.8275, 0.1563, 0.599], ["C", 0.1685, 0.6714, 0.5873], ["C", 0.3342, 0.9998, 0.586], ["C", 0.1668, 0.1643, 0.5892], ["C", 0.3321, 0.4972, 0.5855], ["C", 0.4977, 0.8305, 0.5863], ["C", 0.5059, 0.334, 0.5885], ["C", 0.665, 0.6632, 0.5859], ["C", 0.8321, 0.9962, 0.5848], ["C", 0.667, 0.1646, 0.585], ["C", 0.8337, 0.5013, 0.5875], ["C", 0.0007, 0.8337, 0.5866], ["C", 0.9989, 0.3319, 0.5887], ["Si", 0.167, 0.6684, 0.5456], ["Si", 0.3329, 0.9995, 0.5452], ["Si", 0.1665, 0.1658, 0.546], ["Si", 0.3329, 0.4992, 0.5448], ["Si", 0.4993, 0.8327, 0.5449], ["Si", 0.5017, 0.3334, 0.546], ["Si", 0.6663, 0.6656, 0.5449], ["Si", 0.8331, 0.9991, 0.5444], ["Si", 0.6664, 0.1666, 0.5446], ["Si", 0.8326, 0.5001, 0.5455], ["Si", 0.0004, 0.8335, 0.5454], ["Si", 0.9999, 0.3331, 0.5457], ["C", 0.1667, 0.5, 0.5315], ["C", 0.3333, 0.8333, 0.5315], ["C", 0.1667, 1.0, 0.5315], ["C", 0.3333, 0.3333, 0.5315], ["C", 0.5, 0.6667, 0.5315], ["C", 0.5, 0.1667, 0.5315], ["C", 0.6667, 0.5, 0.5315], ["C", 0.8333, 0.8333, 0.5315], ["C", 0.6667, 1.0, 0.5315], ["C", 0.8333, 0.3333, 0.5315], ["C", 0.0, 0.6667, 0.5315], ["C", 0.0, 0.1667, 0.5315], ["Si", 0.1667, 0.5, 0.49], ["Si", 0.3333, 0.8333, 0.49], ["Si", 0.1667, 1.0, 0.49], ["Si", 0.3333, 0.3333, 0.49], ["Si", 0.5, 0.6667, 0.49], ["Si", 0.5, 0.1667, 0.49], ["Si", 0.6667, 0.5, 0.49], ["Si", 0.8333, 0.8333, 0.49], ["Si", 0.6667, 1.0, 0.49], ["Si", 0.8333, 0.3333, 0.49], ["Si", 0.0, 0.6667, 0.49], ["Si", 0.0, 0.1667, 0.49], ["C", 0.1667, 0.6667, 0.4762], ["C", 0.3333, 0.0, 0.4762], ["C", 0.1667, 0.1667, 0.4762], ["C", 0.3333, 0.5, 0.4762], ["C", 0.5, 0.8333, 0.4762], ["C", 0.5, 0.3333, 0.4762], ["C", 0.6667, 0.6667, 0.4762], ["C", 0.8333, 0.0, 0.4762], ["C", 0.6667, 0.1667, 0.4762], ["C", 0.8333, 0.5, 0.4762], ["C", 0.0, 0.8333, 0.4762], ["C", 0.0, 0.3333, 0.4762], ["Si", 0.1667, 0.6667, 0.4348], ["Si", 0.3333, 0.0, 0.4348], ["Si", 0.1667, 0.1667, 0.4348], ["Si", 0.3333, 0.5, 0.4348], ["Si", 0.5, 0.8333, 0.4348], ["Si", 0.5, 0.3333, 0.4348], ["Si", 0.6667, 0.6667, 0.4348], ["Si", 0.8333, 0.0, 0.4348], ["Si", 0.6667, 0.1667, 0.4348], ["Si", 0.8333, 0.5, 0.4348], ["Si", 0.0, 0.8333, 0.4348], ["Si", 0.0, 0.3333, 0.4348], ["C", 1.0, 0.5, 0.4212], ["C", 0.1667, 0.8333, 0.4212], ["C", 0.0, 0.0, 0.4212], ["C", 0.1667, 0.3333, 0.4212], ["C", 0.3333, 0.6667, 0.4212], ["C", 0.3333, 0.1667, 0.4212], ["C", 0.5, 0.5, 0.4212], ["C", 0.6667, 0.8333, 0.4212], ["C", 0.5, 1.0, 0.4212], ["C", 0.6667, 0.3333, 0.4212], ["C", 0.8333, 0.6667, 0.4212], ["C", 0.8333, 0.1667, 0.4212], ["Si", 1.0, 0.5, 0.3797], ["Si", 0.1667, 0.8333, 0.3797], ["Si", 0.0, 0.0, 0.3797], ["Si", 0.1667, 0.3333, 0.3797], ["Si", 0.3333, 0.6667, 0.3797], ["Si", 0.3333, 0.1667, 0.3797], ["Si", 0.5, 0.5, 0.3797], ["Si", 0.6667, 0.8333, 0.3797], ["Si", 0.5, 1.0, 0.3797], ["Si", 0.6667, 0.3333, 0.3797], ["Si", 0.8333, 0.6667, 0.3797], ["Si", 0.8333, 0.1667, 0.3797], ["C", 0.1667, 0.6667, 0.3659], ["C", 0.3333, 0.0, 0.3659], ["C", 0.1667, 0.1667, 0.3659], ["C", 0.3333, 0.5, 0.3659], ["C", 0.5, 0.8333, 0.3659], ["C", 0.5, 0.3333, 0.3659], ["C", 0.6667, 0.6667, 0.3659], ["C", 0.8333, 0.0, 0.3659], ["C", 0.6667, 0.1667, 0.3659], ["C", 0.8333, 0.5, 0.3659], ["C", 0.0, 0.8333, 0.3659], ["C", 0.0, 0.3333, 0.3659], ["H", 0.1667, 0.6667, 0.3424], ["H", 0.3333, 0.0, 0.3424], ["H", 0.1667, 0.1667, 0.3424], ["H", 0.3333, 0.5, 0.3424], ["H", 0.5, 0.8333, 0.3424], ["H", 0.5, 0.3333, 0.3424], ["H", 0.6667, 0.6667, 0.3424], ["H", 0.8333, 0.0, 0.3424], ["H", 0.6667, 0.1667, 0.3424], ["H", 0.8333, 0.5, 0.3424], ["H", 0.0, 0.8333, 0.3424], ["H", 0.0, 0.3333, 0.3424], ["Si", 0.0, 0.4988, 0.0018], ["Si", 0.1704, 0.8371, 0.9995], ["Si", 0.9939, 0.993, 0.9984], ["Si", 0.1671, 0.3365, 0.0007], ["Si", 0.3373, 0.6737, 0.9993], ["Si", 0.3265, 0.1652, 0.9987], ["Si", 0.4991, 0.4979, 0.9992], ["Si", 0.6625, 0.8372, 0.0], ["Si", 0.4986, 0.0047, 0.0008], ["Si", 0.6686, 0.3301, 0.0015], ["Si", 0.8339, 0.6678, 0.9987], ["Si", 0.8413, 0.1691, 0.0019], ["C", 0.1669, 0.6674, 0.0132], ["C", 0.3325, 0.0031, 0.0141], ["C", 0.1609, 0.1657, 0.0126], ["C", 0.3346, 0.5029, 0.0128], ["C", 0.4976, 0.8374, 0.0145], ["C", 0.4994, 0.3303, 0.0132], ["C", 0.6657, 0.6676, 0.0126], ["C", 0.8346, 0.0001, 0.014], ["C", 0.671, 0.1662, 0.0141], ["C", 0.833, 0.5002, 0.0135], ["C", 0.0008, 0.8331, 0.0133], ["C", 0.0029, 0.336, 0.0153], ["Si", 0.167, 0.6671, 0.0549], ["Si", 0.3328, 0.0005, 0.0551], ["Si", 0.165, 0.1658, 0.0546], ["Si", 0.3338, 0.5009, 0.0547], ["Si", 0.4992, 0.834, 0.0553], ["Si", 0.4996, 0.3324, 0.0548], ["Si", 0.6665, 0.6667, 0.0544], ["Si", 0.8339, 0.9998, 0.0552], ["Si", 0.6672, 0.166, 0.0555], ["Si", 0.8331, 0.5005, 0.0551], ["Si", 0.9999, 0.8335, 0.0547], ["Si", 0.0008, 0.3337, 0.056], ["C", 0.1667, 0.5, 0.0688], ["C", 0.3333, 0.8333, 0.0688], ["C", 0.1667, 1.0, 0.0688], ["C", 0.3333, 0.3333, 0.0688], ["C", 0.5, 0.6667, 0.0688], ["C", 0.5, 0.1667, 0.0688], ["C", 0.6667, 0.5, 0.0688], ["C", 0.8333, 0.8333, 0.0688], ["C", 0.6667, 1.0, 0.0688], ["C", 0.8333, 0.3333, 0.0688], ["C", 0.0, 0.6667, 0.0688], ["C", 0.0, 0.1667, 0.0688], ["Si", 0.1667, 0.5, 0.1103], ["Si", 0.3333, 0.8333, 0.1103], ["Si", 0.1667, 1.0, 0.1103], ["Si", 0.3333, 0.3333, 0.1103], ["Si", 0.5, 0.6667, 0.1103], ["Si", 0.5, 0.1667, 0.1103], ["Si", 0.6667, 0.5, 0.1103], ["Si", 0.8333, 0.8333, 0.1103], ["Si", 0.6667, 1.0, 0.1103], ["Si", 0.8333, 0.3333, 0.1103], ["Si", 0.0, 0.6667, 0.1103], ["Si", 0.0, 0.1667, 0.1103], ["C", 0.1667, 0.6667, 0.1241], ["C", 0.3333, 0.0, 0.1241], ["C", 0.1667, 0.1667, 0.1241], ["C", 0.3333, 0.5, 0.1241], ["C", 0.5, 0.8333, 0.1241], ["C", 0.5, 0.3333, 0.1241], ["C", 0.6667, 0.6667, 0.1241], ["C", 0.8333, 0.0, 0.1241], ["C", 0.6667, 0.1667, 0.1241], ["C", 0.8333, 0.5, 0.1241], ["C", 0.0, 0.8333, 0.1241], ["C", 0.0, 0.3333, 0.1241], ["Si", 0.1667, 0.6667, 0.1655], ["Si", 0.3333, 0.0, 0.1655], ["Si", 0.1667, 0.1667, 0.1655], ["Si", 0.3333, 0.5, 0.1655], ["Si", 0.5, 0.8333, 0.1655], ["Si", 0.5, 0.3333, 0.1655], ["Si", 0.6667, 0.6667, 0.1655], ["Si", 0.8333, 0.0, 0.1655], ["Si", 0.6667, 0.1667, 0.1655], ["Si", 0.8333, 0.5, 0.1655], ["Si", 0.0, 0.8333, 0.1655], ["Si", 0.0, 0.3333, 0.1655], ["C", 1.0, 0.5, 0.1791], ["C", 0.1667, 0.8333, 0.1791], ["C", 0.0, 0.0, 0.1791], ["C", 0.1667, 0.3333, 0.1791], ["C", 0.3333, 0.6667, 0.1791], ["C", 0.3333, 0.1667, 0.1791], ["C", 0.5, 0.5, 0.1791], ["C", 0.6667, 0.8333, 0.1791], ["C", 0.5, 1.0, 0.1791], ["C", 0.6667, 0.3333, 0.1791], ["C", 0.8333, 0.6667, 0.1791], ["C", 0.8333, 0.1667, 0.1791], ["Si", 1.0, 0.5, 0.2206], ["Si", 0.1667, 0.8333, 0.2206], ["Si", 0.0, 0.0, 0.2206], ["Si", 0.1667, 0.3333, 0.2206], ["Si", 0.3333, 0.6667, 0.2206], ["Si", 0.3333, 0.1667, 0.2206], ["Si", 0.5, 0.5, 0.2206], ["Si", 0.6667, 0.8333, 0.2206], ["Si", 0.5, 1.0, 0.2206], ["Si", 0.6667, 0.3333, 0.2206], ["Si", 0.8333, 0.6667, 0.2206], ["Si", 0.8333, 0.1667, 0.2206], ["C", 0.1667, 0.6667, 0.2344], ["C", 0.3333, 0.0, 0.2344], ["C", 0.1667, 0.1667, 0.2344], ["C", 0.3333, 0.5, 0.2344], ["C", 0.5, 0.8333, 0.2344], ["C", 0.5, 0.3333, 0.2344], ["C", 0.6667, 0.6667, 0.2344], ["C", 0.8333, 0.0, 0.2344], ["C", 0.6667, 0.1667, 0.2344], ["C", 0.8333, 0.5, 0.2344], ["C", 0.0, 0.8333, 0.2344], ["C", 0.0, 0.3333, 0.2344], ["H", 0.1667, 0.6667, 0.2579], ["H", 0.3333, 0.0, 0.2579], ["H", 0.1667, 0.1667, 0.2579], ["H", 0.3333, 0.5, 0.2579], ["H", 0.5, 0.8333, 0.2579], ["H", 0.5, 0.3333, 0.2579], ["H", 0.6667, 0.6667, 0.2579], ["H", 0.8333, 0.0, 0.2579], ["H", 0.6667, 0.1667, 0.2579], ["H", 0.8333, 0.5, 0.2579], ["H", 0.0, 0.8333, 0.2579], ["H", 0.0, 0.3333, 0.2579], ["O", 0.3525, 0.9057, 0.8024], ["O", 0.5047, 0.0074, 0.8593], ["O", 0.42, 0.8706, 0.9123], ["Si", 0.3522, 0.7121, 0.9286], ["O", 0.8804, 0.3051, 0.7373], ["O", 0.122, 0.9958, 0.7905], ["O", 0.457, 0.8088, 0.6952], ["O", 0.9537, 0.9784, 0.6366], ["O", 0.4392, 0.3756, 0.8477], ["Si", 0.6009, 0.6648, 0.9043], ["N", 0.6407, 0.7303, 0.8693], ["O", 0.1573, 0.3461, 0.9633], ["Mg", 0.323, 0.3307, 0.9392], ["Si", 0.2634, 0.0258, 0.6592], ["Si", 0.8972, 0.8148, 0.94], ["O", 0.6688, 0.8181, 0.6338], ["O", 0.326, 0.6394, 0.6351], ["N", 0.8413, 0.6623, 0.9609], ["Mg", 0.4183, 0.8314, 0.7659], ["Si", 0.7984, 0.8861, 0.8815], ["O", 0.0633, 0.9296, 0.7285], ["Mg", 0.5531, 0.4425, 0.8097], ["O", 0.673, 0.3409, 0.8205], ["O", 0.6454, 0.3263, 0.7269], ["O", 0.2795, 0.9902, 0.8915], ["O", 0.3596, 0.0063, 0.6862], ["O", 0.3919, 0.1454, 0.79], ["Mg", 0.0298, 0.6996, 0.665], ["Si", 0.6718, 0.789, 0.7945], ["Si", 0.5436, 0.3924, 0.7349], ["O", 0.3609, 0.4261, 0.7897], ["O", 0.8789, 0.1912, 0.9655], ["O", 0.5164, 0.7753, 0.7969], ["O", 0.1893, 0.3519, 0.638], ["Si", 0.2766, 0.5041, 0.7752], ["Mg", 0.0487, 0.6695, 0.942], ["N", 0.2264, 0.7487, 0.8629], ["Mg", 0.9585, 0.9494, 0.7626], ["O", 0.3515, 0.5293, 0.6846], ["O", 0.9006, 0.6534, 0.7422], ["Mg", 0.69, 0.1294, 0.8819], ["O", 0.0019, 0.3419, 0.9145], ["O", 0.0124, 0.8082, 0.9175], ["Si", 0.7352, 0.6384, 0.7486], ["O", 0.937, 0.3138, 0.673], ["Mg", 0.0866, 0.839, 0.8759], ["Si", 0.6661, 0.1312, 0.6498], ["O", 0.9439, 0.2162, 0.8165], ["Si", 0.8763, 0.4082, 0.6586], ["O", 0.3521, 0.6963, 0.9641], ["Mg", 0.1134, 0.5218, 0.8833], ["O", 0.8367, 0.6964, 0.6363], ["O", 0.6293, 0.4838, 0.7668], ["Si", 0.9979, 0.2537, 0.7407], ["Mg", 0.6588, 0.4804, 0.9454], ["O", 0.8219, 0.0459, 0.8762], ["Si", 0.7608, 0.7021, 0.8486], ["O", 0.3006, 0.1605, 0.9635], ["Mg", 0.0754, 0.4155, 0.8272], ["Si", 0.0099, 0.3431, 0.9485], ["N", 0.7683, 0.8265, 0.9177], ["Mg", 0.2781, 0.6397, 0.7089], ["O", 0.4901, 0.4748, 0.9639], ["O", 0.9115, 0.1092, 0.7631], ["O", 0.3422, 0.6291, 0.7491], ["Mg", 0.9645, 0.0708, 0.8424], ["O", 0.0025, 0.5282, 0.6358], ["O", 0.2132, 0.4397, 0.8593], ["Si", 0.7768, 0.412, 0.8493], ["Mg", 0.5336, 0.1157, 0.8176], ["O", 0.6808, 0.3212, 0.9646], ["Mg", 0.8548, 0.4575, 0.7204], ["O", 0.7772, 0.8132, 0.6837], ["O", 0.1711, 0.1892, 0.8426], ["O", 0.4769, 0.502, 0.636], ["O", 0.3766, 0.2923, 0.7318], ["O", 0.5169, 0.0106, 0.634], ["Mg", 0.2026, 0.1369, 0.7151], ["O", 0.2043, 0.8434, 0.759], ["O", 0.6087, 0.5193, 0.908], ["Si", 0.5952, 0.1728, 0.9428], ["O", 0.7981, 0.1156, 0.6343], ["Mg", 0.5703, 0.6984, 0.6951], ["N", 0.9139, 0.8632, 0.8581], ["O", 0.6912, 0.1263, 0.9241], ["O", 0.869, 0.5204, 0.6811], ["O", 0.6571, 0.8589, 0.9661], ["O", 0.1338, 0.3686, 0.7596], ["Si", 0.3365, 0.5051, 0.6501], ["Mg", 0.3307, 0.7381, 0.8265], ["Si", 0.2799, 0.332, 0.8627], ["O", 0.1705, 0.0901, 0.6747], ["O", 0.7936, 0.9509, 0.8083], ["O", 0.3637, 0.1593, 0.6363], ["O", 0.4472, 0.6405, 0.9164], ["Mg", 0.2923, 0.0116, 0.9351], ["O", 0.685, 0.3088, 0.8763], ["Mg", 0.5075, 0.3213, 0.8868], ["O", 0.7875, 0.5702, 0.8547], ["Si", 0.8258, 0.1075, 0.7941], ["Si", 0.3574, 0.9001, 0.8794], ["O", 0.6896, 0.6699, 0.8152], ["Si", 0.8104, 0.8281, 0.65], ["Si", 0.4823, 0.9705, 0.6997], ["O", 0.6241, 0.5638, 0.7194], ["O", 0.4958, 0.214, 0.9238], ["O", 0.2151, 0.5645, 0.801], ["Mg", 0.6668, 0.178, 0.7472], ["O", 0.1821, 0.8428, 0.9642], ["N", 0.7476, 0.7868, 0.762], ["Si", 0.0779, 0.7883, 0.7334], ["O", 0.9667, 0.9641, 0.9617], ["O", 0.6813, 0.1125, 0.7874], ["Mg", 0.7683, 0.0075, 0.9396], ["O", 0.4969, 0.0379, 0.9653], ["Si", 0.2629, 0.9734, 0.7859], ["Mg", 0.2588, 0.2173, 0.8035], ["O", 0.5008, 0.9945, 0.7351], ["O", 0.3048, 0.302, 0.8967], ["O", 0.9421, 0.444, 0.8509], ["N", 0.1729, 0.8668, 0.6401], ["O", 0.0512, 0.1971, 0.7136], ["O", 0.6383, 0.0898, 0.6842], ["N", 0.714, 0.3069, 0.6392], ["Mg", 0.0331, 0.19, 0.6697], ["O", 0.1219, 0.7081, 0.7085], ["O", 0.1829, 0.6256, 0.9206], ["O", 0.9988, 0.4785, 0.9651]]}, "definitions": "The barrier for holes is the channel's valence edge less the insulator's, and that for electrons is the insulator's conduction edge less the channel's. By our own rule, the glass's valence edge passes over one filled level for every 20 anions, which in oxides usually puts it 0.2 to 0.7 eV under the highest, and with nitrogen can put it further. Its conduction edge passes over up to as many empty levels that are spread over fewer than ten atoms.", "run_times": ["r²SCAN and HSE06 on the channel's crystal (8 atoms): 8 s on 16 vCPUs (Intel Xeon).", "melt, quench and vibrations of the glass with PET-MAD, 6 runs (126 atoms): 2,773 to 2,915 s each on 4 vCPUs (AMD EPYC).", "r²SCAN relaxation of the glass in the DFT code, 6 runs (126 atoms): 111 to 414 s each on 16 vCPUs (AMD EPYC).", "levels of the glass in the DFT code, once with HSE06 and twice with dielectric-dependent PBE0, 6 runs (126 atoms): 285 to 457 s each on 16 vCPUs (AMD EPYC).", "melt and quench of the insulator on the channel with PET-MAD, 10 runs (296 atoms): 785 to 2,644 s each on 16 vCPUs (AMD EPYC, Intel Xeon).", "r²SCAN relaxation of the stack in the DFT code, 10 runs (392 atoms): 193 to 670 s each on 16 vCPUs (AMD EPYC, Intel Xeon)."]}